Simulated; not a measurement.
{"formula": "TaV2Pt", "space_group": "Ama2", "property": "a calculation that gave no result", "of": {"calculation": "magnetocrystalline anisotropy", "settings": {"functional": "r2SCAN", "self-consistent": false}}, "method": {"name": "magnetocrystalline anisotropy, for the crystal as relaxed in r²SCAN", "program": "dft"}, "notes": ["The remaining notes are on the crystal's structure and ground state.", "r²SCAN can give a metal moments that are too large, or that the real one lacks, and can choose the wrong order."], "structure": {"cell": {"a": 4.92, "b": 7.016, "c": 6.987}, "sites": [["Ta", "4b", 0.25, 0.1288, 0], ["V", "4a", 0, 0, 0.3823], ["V", "4b", 0.25, 0.3808, 0.2499], ["Pt", "4b", 0.25, 0.2491, 0.6264]], "relaxed_in": "r²SCAN", "starting_structure": "a calculated one from the Open Quantum Materials Database"}, "ground_state": {"method": "r²SCAN", "program": "dft", "energy_above_hull_meV_per_atom": 7, "magnetic_order": "antiferromagnetic"}, "notes_on_the_results": {"notes": ["The anisotropy is not settled, since the spins' response to spin–orbit coupling comes out unstable. An unstable response may be the method's fault, or the calculated collinear order may be no minimum."]}, "run_times": {"this_calculation": ["r²SCAN single point with force-theorem magnetic anisotropy, stopped by an error, 3 runs (8 atoms, 432 k-points, spin-polarised): 95 s to 2.1 min each on 16 vCPUs (AMD EPYC), summing to 5.3 min."]}}